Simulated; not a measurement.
{"formula": "HfTi2Ni4Sb4", "space_group": "I-42m", "property": "surface energy and band edges", "of": {"face": "(1 0 1)", "terminations": ["half a plane of Sb, with Ni at 0.68 Å beneath it as cut", "half a plane of Sb, with Ni at 0.68 Å beneath it as cut"]}, "method": {"name": "r²SCAN on a slab, with HSE06 for the band edges that are marked so", "program": "dft", "known_error": "In our tests on ten faces, ionisation energies were on average 0.4 eV off in HSE06 and 0.8 in r²SCAN, and up to 1.1 and 1.7 too low (MgO), and seven faces' affinities 0.3 and 0.4 eV off on average, and up to 0.9 and 1.2; the surface energy is untested."}, "notes": ["The slab has no spin, so any moment that Ni would take up at the face is left out.", "The band edges are the crystal's own, and leave out the face's states in the gap, which either side may hold.", "The cut leaves half of one plane on each side, and a face that ends in a whole plane can have very different values.", "The cut breaks 10.2 Ni–Sb (2.50 to 2.61 Å), 7.7 Ti–Sb (2.93 to 2.97 Å), 5.1 Ti–Ni (2.51 Å) and 2.6 Hf–Sb (2.97 Å) bonds per nm², for the two new faces together.", "The slab's two sides end in the same planes, but their atoms may lie differently, so its energy and stress are their means, and any pair of numbers has one for each.", "The slab is bare and stoichiometric. A learned potential (PET-OMat) chose its cut and starting positions, from which r²SCAN relaxed it, with its middle held. A reconstruction may have been missed.", "The values leave out spin–orbit coupling."], "caution": "Some of these results are doubtful; see the notes after them.", "structure": {"cell": {"a": 5.94, "c": 11.722}, "sites": [["Hf", "2a", 0, 0, 0], ["Ti", "4d", 0, 0.5, 0.25], ["Ni", "8i", 0.2403, 0.2403, 0.1323], ["Sb", "4c", 0, 0.5, 0], ["Sb", "4e", 0, 0, 0.263]], "relaxed_in": "r²SCAN", "starting_structure": "a calculated one from the Open Quantum Materials Database", "slab": {"atoms": 66, "thickness_A": 15.9, "surface_cell": {"a": 7.21, "b": 11.07, "gamma": 102.1}}}, "values": {"mean_surface_energy_J_per_m2": 1.59, "ionisation_energy_eV": [4.77, 4.83], "electron_affinity_eV": [3.98, 4.04], "ionisation_energy_hse06_eV": [4.84, 4.92], "electron_affinity_hse06_eV": [3.93, 4.02], "filled_surface_states_above_valence_top_eV": 0.3, "empty_surface_states_below_conduction_bottom_eV": 0.37, "mean_tensile_surface_stress_averaged_over_directions_N_per_m": 1.2, "outer_atoms_move_out_from_slab_middle_A": [{"Sb": -0.08}, {"Sb": -0.09}]}, "ground_state": {"method": "r²SCAN", "program": "dft", "energy_above_hull_meV_per_atom": 6, "magnetic_order": "none"}, "notes_on_the_results": {"notes": ["The slab has a gap of at most 0.2 eV, because its faces have states of their own or charge passes between them. Moments or a larger reconstruction could widen the gap and lower the energy.", "Another cut of this face gives 1.62 J/m², as the mean of its two sides.", "Another cut of this face gives 1.62 J/m².", "The remaining notes are on the crystal's structure and ground state.", "Without spin–orbit coupling, a narrow gap in r²SCAN of a compound of Sb, Te, Hg or Tl can be too wide as well as too narrow."]}, "run_times": {"this_property": ["The learned potential PET-OMat, first guess at the structure, which DFT may not use (11 atoms): 9 s on 4 vCPUs (Intel Xeon).", "The learned potential PET-OMat, screening and relaxations of candidate slabs, 3 runs (at most 128 atoms): from 51 s (1 face) to 4.1 min (12 faces) on 16 vCPUs, summing to 5.8 min.", "r²SCAN single point, 28 runs: from 20 s (33 atoms, 25 k-points, cell with vacuum) to 4.9 min (66 atoms, 50 k-points, cell with vacuum) on 16 vCPUs, summing to 41 min.", "r²SCAN single point, 7 runs: from 31 s (11 atoms, 128 k-points) to 71 s (11 atoms, 140 k-points) on 4 vCPUs (Intel Xeon), summing to 6.0 min.", "r²SCAN relaxation in a fixed cell, 17 runs (cell with vacuum): from 14 s (22 atoms, 16 k-points, 5 steps) to 3.5 min (55 atoms, 25 k-points, 4 steps) on 16 vCPUs, summing to 25 min.", "HSE06 single point with band energies (11 atoms, 75 k-points, bands at 6 k-points): 30 s on 16 vCPUs (AMD EPYC).", "r²SCAN single point with band energies, 2 runs (11 atoms, bands at 1 k-point): 18 s (75 k-points) and 23 s (5×5×5 k-mesh) on 4 vCPUs (Intel Xeon).", "r²SCAN single point with band energies, 2 runs (66 atoms, cell with vacuum): 2.6 min (12 k-points, bands at 17 k-points) and 6.8 min (50 k-points, bands at 18 k-points) on 16 vCPUs.", "HSE06 single point, 6 runs (cell with vacuum): from 71 s (22 atoms, 16 k-points) to 11 min (44 atoms, 6 k-points) on 16 vCPUs, summing to 26 min.", "Together these used 29 vCPU-hours.", "These runs were for 6 cuts of its faces together."]}}